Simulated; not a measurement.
{"formula": "Ni6AuZnN2", "space_group": "Fm-3m", "property": "plasma frequency and Fermi velocity", "method": {"name": "r²SCAN", "program": "The DFT code and BoltzTraP2 26.3.1", "known_error": "In our tests on 28 metals, its plasma frequencies missed the measured ones by 13% in the median and were mostly too high, most of all in the magnets Fe and FeSn, at 1.7 and 2.6 times the measured."}, "notes": ["BoltzTraP2 interpolated the bands from 455 irreducible k-points. The sums over the Fermi surface are at 300 K, without spin–orbit coupling. The plasma frequency is Drude's, unscreened. All electrons are taken to have one mean free path λ, which isn't calculated. Correlations that make electrons heavier are left out.", "These are the figures of the magnetic order that is given, and can change much with that order."], "caution": "The crystal's structure or ground state is in some doubt; see the notes after the results.", "structure": {"cell": {"a": 7.528}, "sites": [["Ni", "24d", 0, 0.25, 0.25], ["Au", "4a", 0, 0, 0], ["Zn", "4b", 0.5, 0.5, 0.5], ["N", "8c", 0.25, 0.25, 0.25]], "relaxed_in": "r²SCAN", "starting_structure": "a calculated one, made by putting other elements into a structure from the Materials Project or the Crystallography Open Database and relaxing it with the learned potential PET-OMat"}, "values": {"plasma_frequency_eV": 3.74, "rms_fermi_velocity_1e5_m_per_s": 2.55, "resistivity_times_mean_free_path_1e-16_ohm_m2": 10.2, "spin_polarisation_of_current_percent": -6}, "ground_state": {"method": "r²SCAN", "program": "dft", "energy_above_hull_meV_per_atom": 4, "magnetic_order": "ferromagnetic", "kind_of_order_is_decided_in_this_method": false}, "notes_on_the_results": {"notes": ["The mean plasma frequency is 2.57 eV for the majority spin and 2.72 eV for the minority spin, which add in squares. In these sums the two spins have 0.27 and 0.61 states per eV and atom, with root-mean-square velocities of 3.19 and 2.22 × 10⁵ m/s. With one relaxation time, the current's spin polarisation is 6%, in favour of the minority spin.", "The remaining notes are on the crystal's structure and ground state.", "The magnetic order is undecided, since the lowest states are too close to rank with confidence. DFT often gives a metal weak moments that the real one lacks, so this one's may not be real."]}, "run_times": {"this_property": ["r²SCAN single point with band energies (10 atoms, 1,024 k-points, bands at 35 k-points, spin-polarised): 30 s on 4 vCPUs (AMD EPYC).", "r²SCAN single point with band energies, 6 runs (10 atoms, 1,024 k-points, spin-polarised): from 13 s (bands at 73 k-points) to 31 s (bands at 455 k-points) on 16 vCPUs (AMD EPYC), summing to 2.4 min.", "BoltzTraP2, band interpolation and Boltzmann transport, 4 runs (10 atoms): from 8 s (13 bands, 35 irreducible k-points) to 12 s (13 bands, 165 irreducible k-points) on 4 vCPUs (Intel Xeon), summing to 39 s.", "Together these used 43 vCPU-minutes."]}}